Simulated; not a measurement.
{"formula": "La3Ir4P4", "space_group": "Immm", "property": "orbital make-up of the electronic states", "method": {"name": "r²SCAN, with Löwdin's projections of the states", "program": "our DFT code", "known_error": "In our tests on 61 crystals, our DFT code and VASP agreed within 0.05 eV on a centre and 1 point on a share nine times in ten, but another choice of orbitals often changes a share by 10 to 60% of itself, and typically moves a centre by 0.1 eV, or by 0.3 for an early metal's d and 0.7 for a metal's p."}, "notes": ["Our DFT code projects the states on free atoms' orbitals, made orthogonal by Löwdin's method, and our own script averages over energy, so counts and shares are approximate.", "A shell's centre is the mean energy of the middle 80% of its filled states, over all its element's atoms, and its marks are the means around their 10% and 90% points. Its count includes its share of the bonds, so a formally empty shell has one too.", "Energies are from the Fermi level, and states are counted down to −12 eV, or −17 for La 5d and P 3p. A shell may have gaps between its marks, so its centre is a mean and needn't be a level. Weight in a distant band can pull a mark far out, and the centre too.", "Densities of states are of both spins, and are converged to about 5%, except beside narrow peaks and in dips. Those at the Fermi level are averaged over about 0.1 eV, so beside a steep edge they take in its tail.", "The rest of the states lies in shells that aren't named, such as most elements' outer s, or in no orbital, as between the atoms. Most metals' empty p shells aren't projected on, so their neighbours' counts and shares take in part of that weight.", "The d shell of La is wide enough to take in part of the neighbours' states, so its weight in the filled states and at the Fermi level can be too high.", "The f shell of La is empty in the free atom, so its count is mixed in from other states, and its weight in the filled states and at the Fermi level depends much on the projection.", "These states are calculated without spin–orbit coupling, which would split Ir 5d."], "values": {"filled_shells": {"La 5d": {"electrons_per_atom": 2.2, "centre_eV": -3.26, "lower_mark_eV": null, "upper_mark_eV": -0.6}, "La 4f": {"electrons_per_atom": 0.2, "centre_eV": -2.13, "lower_mark_eV": -5.2, "upper_mark_eV": -0.4}, "Ir 5d": {"electrons_per_atom": 7.9, "centre_eV": -3.28, "lower_mark_eV": -5.9, "upper_mark_eV": -1.3}, "P 3p": {"electrons_per_atom": 3.5, "centre_eV": -4.72, "lower_mark_eV": -7.2, "upper_mark_eV": -1.1}}, "states_at_the_fermi_level_per_eV_per_atom": 0.34, "mean_states_per_eV_per_atom_in_ranges_from_the_fermi_level": {"−1.5 to 0 eV": 0.5, "−0.3 to 0 eV": 0.33, "0 to 0.3 eV": 0.3, "0 to 1.5 eV": 0.48}, "shares_at_the_fermi_level_percent": {"La 5d": 36, "Ir 5d": 30, "P 3p": 17, "La 4f": 5, "the rest": 12}, "states_at_the_fermi_level_per_eV_per_atom_of_its_element": {"La 5d": 0.44, "La 4f": 0.062, "Ir 5d": 0.28, "P 3p": 0.16}}, "structure": {"cell": {"a": 4.104, "b": 4.115, "c": 24.385}, "sites": [["La", "2a", 0, 0, 0], ["La", "4j", 0.5, 0, 0.3549], ["Ir", "4i", 0, 0, 0.247], ["Ir", "4j", 0.5, 0, 0.0975], ["P", "4i", 0, 0, 0.4498], ["P", "4j", 0.5, 0, 0.1942]], "relaxed_in": "r²SCAN", "starting_structure": "a calculated one from the Open Quantum Materials Database"}, "ground_state": {"method": "r²SCAN", "program": "our DFT code", "energy_above_hull_meV_per_atom": 31, "magnetic_order": "none"}, "notes_on_the_results": {"notes": ["Part of La 5d lies far down, among the s bands, which pull its lower mark down to −9.3 eV, so that isn't given as a value.", "Within 1.5 eV of the Fermi level the density of states, per eV and atom and averaged over about 0.1 eV, is highest (1.01) at +0.70 eV. It stays above half of that from +0.53 to +0.88 eV. Within 1.5 eV of the Fermi level it is lowest (0.28) at +0.15 eV."]}, "run_times": {"this_property": ["Our DFT code, r²SCAN single point with density of states (11 atoms, 9×9×9 k-mesh, 16×16×16 k-mesh for the density of states): 55 s on 16 vCPUs (AMD EPYC)."]}}